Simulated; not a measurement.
{"material": "amorphous SiO₂/largely crystalline HfO₂ with an oxide layer of 50% Be and 50% Ho, at 10.9×10¹⁴ cations/cm²", "family": "thinner and thicker dipole layers between amorphous silica and largely crystalline hafnia", "design": {"dopant": "Ho", "codopant": "Be", "share": 50, "cations": 12}, "added_cations_1e14_per_cm2": {"Be": 5.44, "Ho": 5.44}, "method": "Learned potentials made this structure. NEP89 quenched the two films, and PET-MAD relaxed them, and then, with every mass set to 25 u, melted the middle of the stack at 5000 K, held it at 3200 K for 4.5 ps, cooled it to 1400 K in 9 ps and then to 100 K, and relaxed it. r²SCAN in our DFT code at 500 eV (PAW, Γ point, dipole correction) then relaxed it for up to 12 steps, towards 0.12 eV/Å. Atoms tagged 0 stayed where the potentials put them, and those tagged 2 moved as one body. The undoped stacks' and crystalline oxides' values were calculated beforehand in our DFT code, with the same PAW files. A threshold shift is the vacuum step of a blank, which is the same stack with a layer of HfO₂, less this stack's. The learned potential is poor for open 4f shells, so it melted Y in place of Ho, and only the DFT relaxation tells the two apart. There Ho is trivalent, with its 4f electrons held in the core, so their levels are left out of the gap. The blank's layer has as many cations as this one. What HSE06 adds to the blank is taken from a blank with eight. No cell was tested for whether bonds still join the silica to the hafnia.", "check_against_measurements": "At this dose the method failed its check. With La, Al and Y, mean shifts from the blank were 0.37 V off, where predicting no shift gives 0.29, though the three came out in the measured order. From the stack with no layer, which wasn't the check's zero, they were 0.20 V off. The measured values were interpolated or scaled from other doses, and the other elements and quantities are unchecked at this one. No measured shift was compared for Be. No measured shift was compared for Ho.", "limits": "There is no silicon channel, gate metal or fixed charge, and the layer was put at the interface by hand. The potentials have no explicit long-range electrostatics. PET-MAD's energies favour large dipoles more than r²SCAN's do, so it probably exaggerates differences between layers. The slab's free faces can set its gap. The melt's height is fixed by an assumed volume for each oxide, which the added thickness mostly repeats.", "note": "This is one small glass. Its step scatters from glass to glass by 0.6 to 1.2 V, depending on the layer, so only the mean of many is a prediction. A state's shares are as our DFT code divides it among the atoms, and another division would give other shares.", "caution": "Some of these results are doubtful; see the notes after them.", "zero_of_the_shifts": "The blank only adds HfO₂ to HfO₂, which should shift nothing, yet its vacuum step lies 0.41 ± 0.05 V from that of the stack with no layer, for an unknown cause. So the zero of these shifts is unsure by about that much, and those from the blank were mostly more negative than the measured ones. This layer's mean shift is negative from the blank and positive from the stack with no layer, so the calculation doesn't show which way it moves a threshold.", "threshold_shift_of_all_cells_V": {"mean": -0.375, "standard_error": 0.075, "cells": 128, "mean_from_the_stack_with_no_layer": 0.035}, "r2SCAN": {"vacuum_step_hafnia_less_silica_eV": -0.8, "slab_gap_eV": 4.505, "highest_filled_state_shares": {"O": 0.95, "Si": 0.0, "Hf": 0.05, "Be": 0.0, "Ho": 0.0}, "lowest_empty_state_shares": {"O": 0.4, "Si": 0.0, "Hf": 0.6, "Be": 0.0, "Ho": 0.0}, "threshold_shift_V": -0.553, "largest_force_left_eV_per_angstrom": 0.081, "dopants": {"Be": {"effective_coordination_number": 3.86, "oxygen_bond_angstrom": 1.64, "share_of_its_oxygens_on_Si": 0.35, "share_of_its_oxygens_on_Hf": 0.65}, "Ho": {"effective_coordination_number": 5.55, "oxygen_bond_angstrom": 2.269, "share_of_its_oxygens_on_Si": 0.33, "share_of_its_oxygens_on_Hf": 0.59}}, "Si_O_Si_bridges": 43, "oxygens_on_one_Si": 10, "O_O_bonds": 0}, "structure_from_the_learned_potentials": {"cell_angstrom": [10.5, 10.5, 29.0], "elements": "O O O O Si Si O Si Si Si Si O O Si O O O O Si O O O Si O O O Si Si O Si Si Si Si O O O O Si O O O Si O Si O O O O Si O O O O O O Si Si O Si O O O O O Si O O O O Si O O Hf O O O O O O O O O O O O O O Hf O Hf O Hf O O Hf O O O O O Hf Hf O Hf O O O O O Hf O Hf Hf Hf O Hf O Hf O Hf O O O O O O Hf Hf Hf O Hf O O O Hf Hf Hf O O O O Hf Hf O O O O O O Be Ho O O Ho Ho O Ho O O O Ho Be O Be O Be O Be O Be Ho", "tags": "111001101011111101001001001001000101011101111011100000110100111010100101112111121122211222112212121121212222222112221212121211122212112121121112111111111111111111111111111", "positions_angstrom": [[1.283, 2.678, 9.425], [9.52, 5.391, 14.608], [0.391, 3.588, 13.108], [1.158, 9.436, 7.111], [10.282, 9.322, 7.917], [7.53, 6.008, 12.121], [4.637, 10.259, 10.668], [3.871, 9.848, 6.425], [1.298, 8.558, 12.988], [7.702, 5.45, 6.377], [3.798, 0.215, 9.333], [5.095, 8.513, 12.621], [1.681, 4.687, 11.073], [9.546, 6.918, 14.058], [4.373, 6.733, 10.849], [0.688, 7.181, 13.726], [6.388, 6.367, 6.178], [0.067, 0.921, 11.08], [8.786, 3.986, 8.77], [4.925, 8.612, 6.255], [10.184, 4.656, 9.239], [4.45, 1.598, 8.747], [5.206, 7.167, 6.938], [8.359, 9.995, 11.237], [5.641, 7.363, 8.503], [8.546, 9.056, 5.337], [3.972, 7.368, 12.287], [4.771, 2.083, 7.234], [7.656, 3.997, 5.642], [1.228, 4.299, 9.55], [1.164, 9.407, 5.499], [3.706, 4.853, 7.834], [9.131, 0.048, 5.74], [4.875, 4.959, 9.01], [3.899, 6.18, 6.898], [7.89, 3.398, 9.964], [9.299, 10.493, 7.37], [7.494, 3.22, 11.519], [6.26, 0.368, 12.673], [5.955, 3.242, 11.915], [9.624, 7.906, 7.457], [9.938, 9.915, 10.925], [2.578, 8.232, 12.073], [7.881, 0.41, 12.514], [2.916, 3.944, 13.488], [0.422, 7.996, 5.091], [2.309, 0.352, 9.938], [6.924, 6.155, 10.595], [5.497, 6.295, 9.758], [3.931, 3.467, 7.002], [6.352, 2.299, 7.101], [4.395, 0.877, 6.19], [0.125, 0.099, 5.034], [2.744, 9.601, 5.24], [8.716, 0.016, 13.823], [1.453, 1.533, 10.541], [9.46, 7.758, 5.821], [0.105, 8.989, 12.032], [7.792, 2.586, 6.448], [8.871, 6.288, 5.601], [8.317, 4.504, 12.242], [8.234, 1.919, 12.082], [6.363, 6.006, 13.167], [8.246, 1.367, 5.458], [4.888, 10.064, 12.291], [8.867, 2.793, 7.659], [2.233, 2.203, 11.816], [2.251, 5.004, 8.532], [7.91, 5.144, 7.982], [1.789, 3.7, 12.366], [3.472, 9.816, 8.013], [10.351, 9.334, 9.501], [4.089, 4.09, 19.717], [1.358, 6.735, 16.562], [1.427, 9.518, 23.964], [7.203, 4.565, 16.542], [0.259, 9.652, 20.43], [3.035, 2.429, 20.357], [5.633, 4.889, 18.606], [6.669, 6.019, 23.966], [2.975, 9.514, 20.219], [1.375, 0.376, 18.426], [1.741, 7.767, 22.147], [9.485, 9.522, 23.914], [9.481, 6.026, 23.921], [8.861, 0.226, 18.49], [2.508, 4.364, 18.278], [5.522, 0.77, 23.535], [4.272, 4.277, 21.954], [8.114, 6.023, 22.444], [5.575, 9.664, 20.17], [4.393, 8.05, 19.924], [4.272, 0.77, 21.948], [6.997, 4.272, 22.151], [9.053, 3.657, 16.272], [6.996, 0.771, 22.15], [3.379, 7.82, 18.159], [4.228, 6.03, 23.912], [8.243, 5.992, 20.176], [5.908, 0.544, 18.158], [5.526, 4.271, 23.538], [4.561, 0.999, 19.759], [6.996, 7.771, 22.153], [7.296, 5.948, 18.166], [1.745, 0.77, 22.146], [9.524, 0.771, 21.96], [9.483, 2.521, 23.915], [6.67, 9.521, 23.966], [1.742, 4.273, 22.141], [2.86, 9.519, 22.43], [4.228, 9.522, 23.903], [10.005, 0.985, 19.872], [4.71, 7.863, 16.654], [0.279, 0.769, 23.541], [9.523, 4.273, 21.961], [5.521, 7.77, 23.539], [3.857, 2.094, 17.972], [0.28, 4.27, 23.542], [8.15, 2.023, 16.871], [0.277, 7.768, 23.545], [8.2, 9.195, 20.366], [1.426, 6.016, 23.965], [8.498, 7.761, 18.052], [1.426, 2.523, 23.958], [4.057, 6.124, 16.094], [5.908, 7.764, 18.519], [1.888, 2.236, 17.662], [2.862, 6.021, 22.433], [8.112, 9.521, 22.442], [4.229, 2.522, 23.902], [9.706, 4.273, 19.861], [6.67, 2.521, 23.962], [2.164, 0.971, 15.738], [8.973, 2.916, 14.451], [8.114, 2.521, 22.441], [9.748, 7.879, 19.825], [2.861, 2.522, 22.428], [5.599, 2.634, 19.86], [8.648, 2.547, 20.341], [9.524, 7.768, 21.96], [3.361, 6.096, 20.19], [1.904, 6.327, 18.434], [7.128, 9.546, 18.708], [4.271, 7.769, 21.95], [0.542, 3.031, 16.284], [9.093, 4.808, 18.051], [3.674, 6.455, 13.544], [7.663, 9.668, 16.45], [8.734, 6.998, 12.631], [1.51, 9.576, 19.495], [6.01, 2.643, 17.358], [9.963, 0.011, 16.028], [0.419, 2.716, 19.167], [4.592, 2.454, 13.371], [1.325, 9.32, 16.642], [0.408, 6.016, 19.787], [0.23, 1.456, 14.544], [5.267, 3.13, 15.228], [6.662, 7.106, 16.247], [3.565, 9.19, 15.726], [5.794, 5.285, 15.03], [8.803, 9.706, 15.186], [3.859, 0.298, 13.343], [2.969, 10.347, 14.748], [0.924, 8.272, 18.622], [9.441, 4.086, 13.539], [9.06, 8.035, 15.141], [8.682, 0.505, 16.954], [1.51, 9.675, 14.138], [7.973, 8.083, 16.426], [2.201, 5.696, 14.905]]}, "structure_after_r2SCAN": {"cell_angstrom": [10.5, 10.5, 29.0], "elements": "O O O O Si Si O Si Si Si Si O O Si O O O O Si O O O Si O O O Si Si O Si Si Si Si O O O O Si O O O Si O Si O O O O Si O O O O O O Si Si O Si O O O O O Si O O O O Si O O Hf O O O O O O O O O O O O O O Hf O Hf O Hf O O Hf O O O O O Hf Hf O Hf O O O O O Hf O Hf Hf Hf O Hf O Hf O Hf O O O O O O Hf Hf Hf O Hf O O O Hf Hf Hf O O O O Hf Hf O O O O O O Be Ho O O Ho Ho O Ho O O O Ho Be O Be O Be O Be O Be Ho", "tags": "111001101011111101001001001001000101011101111011100000110100111010100101112111121122211222112212121121212222222112221212121211122212112121121112111111111111111111111111111", "positions_angstrom": [[1.244, 2.698, 9.414], [9.439, 5.444, 14.496], [0.231, 3.577, 12.95], [1.158, 9.436, 7.111], [10.282, 9.322, 7.917], [7.471, 6.068, 12.063], [4.612, 10.24, 10.632], [3.871, 9.848, 6.425], [1.199, 8.596, 12.916], [7.702, 5.45, 6.377], [3.776, 0.225, 9.322], [4.979, 8.555, 12.634], [1.65, 4.74, 11.051], [9.459, 6.981, 13.974], [4.326, 6.774, 10.821], [0.608, 7.223, 13.662], [6.388, 6.367, 6.178], [0.04, 0.937, 11.086], [8.786, 3.986, 8.77], [4.925, 8.612, 6.255], [10.168, 4.676, 9.233], [4.45, 1.598, 8.747], [5.206, 7.167, 6.938], [8.279, 10.049, 11.122], [5.641, 7.363, 8.503], [8.546, 9.056, 5.337], [3.89, 7.395, 12.255], [4.771, 2.083, 7.234], [7.656, 3.997, 5.642], [1.211, 4.32, 9.54], [1.164, 9.407, 5.499], [3.706, 4.853, 7.834], [9.131, 0.048, 5.74], [4.856, 4.963, 9.015], [3.899, 6.18, 6.898], [7.821, 3.443, 9.922], [9.299, 10.493, 7.37], [7.379, 3.274, 11.462], [6.188, 0.387, 12.631], [5.84, 3.303, 11.855], [9.624, 7.906, 7.457], [9.87, 9.952, 10.886], [2.488, 8.24, 12.025], [7.794, 0.456, 12.405], [2.744, 3.994, 13.502], [0.422, 7.996, 5.091], [2.29, 0.387, 9.923], [6.889, 6.191, 10.538], [5.455, 6.313, 9.75], [3.931, 3.467, 7.002], [6.352, 2.299, 7.101], [4.395, 0.877, 6.19], [0.125, 0.099, 5.034], [2.744, 9.601, 5.24], [8.673, 0.083, 13.683], [1.421, 1.554, 10.531], [9.46, 7.758, 5.821], [-0.012, 8.975, 11.967], [7.792, 2.586, 6.448], [8.871, 6.288, 5.601], [8.205, 4.55, 12.186], [8.125, 1.958, 11.965], [6.296, 6.133, 13.09], [8.246, 1.367, 5.458], [4.812, 10.099, 12.261], [8.867, 2.793, 7.659], [2.195, 2.26, 11.789], [2.251, 5.004, 8.532], [7.91, 5.144, 7.982], [1.678, 3.74, 12.334], [3.472, 9.816, 8.013], [10.355, 9.37, 9.489], [3.802, 4.268, 19.437], [1.156, 6.972, 16.367], [1.078, 9.722, 23.714], [6.994, 4.714, 16.323], [-0.042, 9.865, 20.225], [2.704, 2.626, 20.079], [5.389, 5.014, 18.365], [6.321, 6.224, 23.716], [2.664, 9.703, 20.006], [1.169, 0.572, 18.232], [1.393, 7.972, 21.897], [9.136, 9.727, 23.664], [9.132, 6.231, 23.671], [8.6, 0.382, 18.288], [2.179, 4.593, 18.022], [5.173, 0.974, 23.285], [3.923, 4.481, 21.704], [7.765, 6.227, 22.194], [5.278, 9.879, 19.923], [4.102, 8.273, 19.698], [3.923, 0.974, 21.699], [6.648, 4.476, 21.901], [8.839, 3.791, 16.099], [6.648, 0.975, 21.9], [3.093, 8.098, 17.927], [3.879, 6.234, 23.662], [7.927, 6.16, 19.94], [5.613, 0.738, 17.903], [5.177, 4.476, 23.288], [4.278, 1.206, 19.533], [6.647, 7.976, 21.903], [7.051, 6.103, 17.956], [1.396, 0.974, 21.896], [9.175, 0.976, 21.71], [9.135, 2.725, 23.665], [6.322, 9.726, 23.716], [1.393, 4.478, 21.891], [2.511, 9.723, 22.18], [3.88, 9.727, 23.654], [9.71, 1.197, 19.658], [4.496, 8.005, 16.472], [-0.07, 0.974, 23.291], [9.174, 4.478, 21.711], [5.172, 7.975, 23.289], [3.648, 2.453, 17.772], [-0.069, 4.475, 23.292], [7.936, 2.161, 16.698], [-0.072, 7.973, 23.295], [7.876, 9.383, 20.126], [1.077, 6.22, 23.715], [8.227, 7.927, 17.845], [1.078, 2.728, 23.708], [3.837, 6.24, 16.016], [5.635, 7.926, 18.32], [1.653, 2.454, 17.511], [2.513, 6.226, 22.183], [7.763, 9.726, 22.193], [3.88, 2.726, 23.653], [9.442, 4.475, 19.646], [6.322, 2.725, 23.712], [2.003, 1.116, 15.552], [8.797, 2.979, 14.31], [7.765, 2.725, 22.191], [9.459, 8.099, 19.604], [2.512, 2.727, 22.178], [5.317, 2.807, 19.716], [8.351, 2.752, 20.084], [9.175, 7.972, 21.71], [3.076, 6.3, 19.914], [1.63, 6.566, 18.265], [6.844, 9.738, 18.462], [3.922, 7.974, 21.701], [0.348, 3.172, 16.098], [8.868, 5.007, 17.831], [3.596, 6.444, 13.493], [7.479, 9.81, 16.222], [8.691, 7.042, 12.525], [1.212, 9.793, 19.291], [5.806, 2.827, 17.173], [9.812, 0.125, 15.909], [0.138, 2.922, 18.96], [4.429, 2.527, 13.269], [1.209, 9.49, 16.487], [0.116, 6.235, 19.596], [0.06, 1.56, 14.426], [5.094, 3.259, 15.078], [6.431, 7.258, 16.041], [3.417, 9.35, 15.54], [5.528, 5.415, 14.868], [8.699, 9.791, 15.05], [3.759, 0.385, 13.237], [2.805, 10.49, 14.589], [0.635, 8.484, 18.425], [9.32, 4.133, 13.424], [8.915, 8.111, 15.011], [8.476, 0.645, 16.75], [1.378, 9.765, 14.013], [7.756, 8.218, 16.238], [2.038, 5.757, 14.875]]}, "notes_on_the_results": {"known_limit": "Where our DFT code holds a lanthanide's 4f shell in the core, it uses pslibrary's PAW files with an added f projector. That projector was set by agreement with VASP, so a repeat in VASP isn't wholly independent. "}, "run_times": ["melt and quench of 2 cells with the learned potential PET-MAD, 64 runs (171 atoms): 2,297 to 5,352 s each on 4 vCPUs (AMD EPYC, Intel Xeon).", "r²SCAN relaxation in our DFT code, 128 runs (171 atoms): 134 to 730 s each on 16 vCPUs (AMD EPYC, Intel Xeon).", "HSE06 single point in our DFT code, 4 runs (171 atoms): 404 to 484 s each on 16 vCPUs (AMD EPYC)."]}